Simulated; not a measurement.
{"formula": "TlMnCl3", "space_group": "Pnma", "property": "electronic permittivity and Born charges", "method": {"name": "HSE06 perturbation theory, with the ions held, on the structure from r²SCAN+U+rVV10 (U = 1.7 eV on Mn), in its magnetic order", "program": "dft", "known_error": "In our tests of HSE06 on 15 magnetic insulators, beside four in which it gave no value or didn't finish, the electronic permittivity was typically 6% from the measured one, and no crystal's mean error was much over 10%, except in two compounds of Eu, whose values were 20 and 51% too high."}, "notes": ["The indices and the reflectance, at normal incidence, hold well below the gap and above the vibrations, and the polarisability is by Clausius and Mossotti's relation. A single permittivity is a mean over directions, and the single index and the reflectance follow from the mean electronic permittivity. The principal indices are listed lowest first, and the birefringence is their spread.", "Tensors have x along a and y in the plane of a and b, and a Born tensor is that of the atom at its site's listed position, with a row for each direction of the field. An element's sites are numbered in the structure's order.", "The structure's stability wasn't tested in HSE06.", "The values leave out spin–orbit coupling.", "The remaining notes are on the crystal's structure and ground state.", "In our tests on five chlorides and bromides, the gap in r²SCAN with a U was up to 1.5 eV too narrow.", "With spin–orbit coupling a gap in r²SCAN+U+rVV10 is usually too narrow, so it needn't be nearer the real one than the gap without.", "r²SCAN+U+rVV10 can choose the wrong magnetic order, or give one to a crystal that really has none."], "caution": "Some of these results are doubtful; see the notes after them.", "values": {"electronic_permittivity": 3.82, "refractive_index": 1.95, "principal_refractive_indices": [1.943, 1.953, 1.966], "birefringence": 0.023, "reflectance_below_the_gap": 0.104, "electronic_polarisability_Å3_per_formula_unit": 14.2, "electronic_permittivity_tensor": [[3.81, 0, 0], [0, 3.87, 0], [0, 0, 3.78]], "born_charges_e": [{"site": "Tl", "mean": 1.94, "tensor": [[2.12, 0, 0.16], [0, 1.71, 0], [0.21, 0, 1.98]]}, {"site": "Mn", "mean": 2.38, "tensor": [[2.24, 0, 0.25], [0, 2.65, 0], [0.18, 0, 2.26]]}, {"site": "Cl1", "mean": -1.58, "tensor": [[-1.81, 0, 0.22], [0, -1.39, 0], [0.15, 0, -1.53]]}, {"site": "Cl2", "mean": -1.44, "tensor": [[-1.26, 0, -0.27], [0, -1.7, 0], [-0.24, 0, -1.38]]}, {"site": "Cl3", "mean": -1.3, "tensor": [[-1.29, 0, -0.22], [0, -1.27, 0], [-0.12, 0, -1.33]]}]}, "measured": ["Measured on TlMnCl3 (G0, cubic perovskite, Pm-3m): refractive index 1.9459 (at 577 nm, 337 K).", "Measured on TlMnCl3 (G0, cubic perovskite, Pm-3m): refractive index 1.9527 (at 546.1 nm, 337 K)."], "structure": {"cell": {"a": 8.848, "b": 3.807, "c": 14.618}, "sites": [["Tl", "4c", 0.0643, 0.25, 0.1752], ["Mn", "4c", 0.3367, 0.25, 0.9439], ["Cl", "4c", 0.2196, 0.25, 0.7925], ["Cl", "4c", 0.3264, 0.25, 0.5022], ["Cl", "4c", 0.4758, 0.25, 0.1002]], "relaxed_in": "r²SCAN+U+rVV10 (U = 1.7 eV on Mn)", "starting_structure": "a calculated one from the Materials Project"}, "ground_state": {"method": "r²SCAN+U+rVV10", "program": "dft", "energy_above_hull_meV_per_atom": 0, "magnetic_order": "antiferromagnetic", "kind_of_order_is_decided_in_this_method": false}, "notes_on_the_results": {"notes": ["Those differ slightly, which adds to the error of any difference between the runs, and can by itself fail a check.", "The field's k-mesh was a little too coarse. So HSE06's response is corrected by half of the change that PBEsol+U shows from that mesh to a converged one, since HSE06's electronic permittivity changed by about that share in our tests. Uncorrected, the mean electronic permittivity is 3.77.", "The remaining notes are on the crystal's structure and ground state.", "The magnetic order is undecided, since the lowest states are too close to rank with confidence.", "The gap depends on the order: in r²SCAN+U+rVV10 and on the same k-points, another state, with a net moment of 5.0 μB per formula unit, has a gap that is 0.15 eV narrower."]}, "run_times": {"this_property": ["HSE06 single point (20 atoms, 6 k-points, spin-polarised): 23 s on 16 vCPUs (AMD EPYC).", "HSE06 DFPT permittivity and Born charges with their ground state (20 atoms, 6 k-points, spin-polarised): 17 min on 32 vCPUs (AMD EPYC).", "PBEsol+U single point (20 atoms, 20 k-points, spin-polarised): 17 s on 4 vCPUs (AMD EPYC).", "PBEsol+U single point (20 atoms, 84 k-points, spin-polarised): 15 s on 16 vCPUs (AMD EPYC).", "PBEsol+U single point with band energies, 4 runs (20 atoms, 84 k-points, spin-polarised): from 18 s (bands at 27 k-points) to 37 s (bands at 120 k-points) on 16 vCPUs (AMD EPYC), summing to 1.7 min.", "PBEsol+U DFPT permittivity and Born charges with their ground state (20 atoms, 6 k-points, spin-polarised): 69 s on 16 vCPUs (AMD EPYC).", "PBEsol+U DFPT permittivity and Born charges with their ground state (20 atoms, 20 k-points, further k-points of its own for the field's response, spin-polarised): 60 s on 16 vCPUs (AMD EPYC).", "Together these used 10 vCPU-hours."]}}